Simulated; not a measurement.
{"formula": "Y3In4", "space_group": "R-3", "property": "relaxed structure and formation energy", "method": {"name": "r²SCAN", "program": "dft", "known_error": "On alloys and other crystals with few anions or none in our tests, it missed measured formation enthalpies by 0.05 eV per atom and volumes by 1.5% on average. Its competing phases and elements may have used any of our builds. Put on one zero, their energies agreed within 0.13 meV per atom in nine of ten, but about one magnetic run in fifty ended in another state."}, "notes": ["A learned potential took the relaxation's first steps, and DFT finished it. No distortion of lower symmetry was looked for, except any that an order of spins or orbitals brings, so the crystal may be unstable against one.", "The hull is built from a list of measured and predicted phases of these elements, in the same method. Most of those were relaxed by a learned potential and then loosely by DFT, which in a few left the potential's cell as it was.", "In our tests the cohesive energies of 22 transition metals missed by 0.4 eV per atom on average, and a compound carries its elements' errors in proportion.", "The states at the Fermi level are averaged over about 0.1 eV.", "A label such as In1 counts that element's sites, in the structure's order.", "The formation energy is relative to hcp Y (ferromagnetic in r²SCAN, unlike the real metal; the moments lower that metal by about 40 meV per Y atom) and tetragonal In.", "Our list of phases has no other structure of this formula, so none was compared."], "values": {"formation_energy_eV_per_atom": -0.585, "energy_above_hull_meV_per_atom": 37, "cohesive_energy_eV_per_atom": 3.72, "band_gap_eV": 0.0, "states_at_fermi_level_per_eV_per_atom": 0.67, "unenhanced_sommerfeld_coefficient_mJ_per_K2_per_mol_of_atoms": 1.57, "density_g_per_cm3": 6.58, "volume_Å3_per_atom": 26.18, "magnetic_order": "none", "dimensions_of_bonding": 3, "is_polar": false, "nearest_neighbours_Å": {"Y–In": 3.12, "In–In": 3.16}, "neighbours": {"Y": "9 In at 3.12 to 3.44 Å and 1 Y at 3.60 Å", "In1": "6 Y at 3.12 Å and 2 In at 3.20 Å", "In2": "8 In (2 at 3.20 and 6 at 3.66 Å) and 6 Y at 3.25 Å", "In3": "7 Y at 3.12 to 3.44 Å and 4 In (1 at 3.16, 2 at 3.39 and 1 at 3.66 Å)"}, "lowest_mixture_of_other_formulas": [{"formula": "Y3In5", "space_group": "Pnma", "share_of_atoms": 0.571, "formation_energy_eV_per_atom": -0.621, "structure_is_from": "the Materials Project"}, {"formula": "YIn", "space_group": "Cmcm", "share_of_atoms": 0.429, "formation_energy_eV_per_atom": -0.621, "structure_is_by_analogy": true}], "energy_above_that_mixture_meV_per_atom": 37}, "structure": {"cell": {"a": 14.089, "c": 6.397}, "sites": [["Y", "18f", 0.0478, 0.215, 0.2294], ["In", "3a", 0, 0, 0], ["In", "3b", 0, 0, 0.5], ["In", "18f", 0.0564, 0.2651, 0.707]], "relaxed_in": "r²SCAN", "before_relaxation": {"source": "a calculated one from the Alexandria database", "space_group": "R-3", "cell": {"a": 14.121, "c": 6.428}, "sites": [["Y", "18f", 0.0485, 0.2178, 0.2241], ["In", "3a", 0, 0, 0], ["In", "3b", 0, 0, 0.5], ["In", "18f", 0.0561, 0.2628, 0.7036]]}}, "notes_on_the_results": {"notes": ["The YIn in the mixture lies 17 meV per atom below a measured form, which is in space group Pm-3m (COD 1539397).", "The relaxed crystal is itself among the listed phases, one from Alexandria.", "No lower state came from starting with parallel or opposed spins."]}, "run_times": {"relaxation_and_ground_state": ["The learned potential PET-MAD, first guess at the structure, which DFT may not use (14 atoms): 8 s on 4 vCPUs (AMD EPYC).", "r²SCAN single point, 3 runs (14 atoms): from 10 s (108 k-points, light settings) to 18 s (28 k-points, spin-polarised) on 4 vCPUs (AMD EPYC), summing to 39 s.", "r²SCAN single point, 9 runs: from 10 s to 33 s (both of those: 14 atoms, 112 k-points, spin-polarised, light settings) on 16 vCPUs (AMD EPYC), summing to 2.3 min.", "r²SCAN relaxation (14 atoms, 128 k-points, 5 steps): 16 s on 16 vCPUs (AMD EPYC).", "r²SCAN single point with band energies (14 atoms, 135 k-points, bands at 133 k-points): 17 s on 16 vCPUs (AMD EPYC).", "Together these used 49 vCPU-minutes."]}}